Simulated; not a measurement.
{"formula": "ScMnPt2", "space_group": "Pmmm", "property": "relaxed structure and formation energy", "method": {"name": "r²SCAN", "program": "our DFT code", "known_error": "On magnetic metals in our tests, it missed measured formation enthalpies by 0.08 eV per atom and volumes by 2% on average. Its competing phases and elements may have used any of our builds. Put on one zero, their energies agreed within 0.13 meV per atom in nine of ten, but about one magnetic run in fifty ended in another state."}, "notes": ["A learned potential took the relaxation's first steps, and DFT finished it. No distortion of lower symmetry was looked for, except any that an order of spins or orbitals brings, so the crystal may be unstable against one.", "The values with spin–orbit coupling rest on a further run, with no atom moved and the spins started along c. All the others leave it out. In our tests on six compounds, our DFT code and VASP differed by 0.01 eV per atom on average in the coupling's effect on the formation energy.", "The hull is built from a list of measured and predicted phases of these elements, in the same method. Most of those were relaxed by a learned potential and then loosely by DFT, which in a few left the potential's cell as it was.", "In our tests the cohesive energies of 22 transition metals missed by 0.4 eV per atom on average, and a compound carries its elements' errors in proportion.", "The states at the Fermi level are averaged over about 0.1 eV.", "The formation energy is relative to hcp Sc (ferromagnetic in r²SCAN, unlike the real metal; the moments lower that metal by about 40 meV per Sc atom), antiferromagnetic δ-Mn (lower in r²SCAN than its usual form) and fcc Pt.", "r²SCAN can give a metal moments that are too large, or that the real one lacks, and can choose the wrong order."], "caution": "Some of these results are doubtful; see the notes after them.", "structure": {"cell": {"a": 3.211, "b": 3.455, "c": 5.87}, "sites": [["Sc", "1a", 0, 0, 0], ["Mn", "1c", 0, 0, 0.5], ["Pt", "2t", 0.5, 0.5, 0.2594]], "relaxed_in": "r²SCAN", "before_relaxation": {"source": "a calculated one from the Alexandria database", "space_group": "P4/mmm", "cell": {"a": 3.359, "c": 5.851}, "sites": [["Sc", "1a", 0, 0, 0], ["Mn", "1b", 0, 0, 0.5], ["Pt", "2h", 0.5, 0.5, 0.2572]]}}, "values": {"formation_energy_eV_per_atom": -1.022, "energy_above_hull_meV_per_atom": 26, "cohesive_energy_eV_per_atom": 5.68, "band_gap_eV": 0.0, "states_at_fermi_level_per_eV_per_atom": 0.33, "unenhanced_sommerfeld_coefficient_mJ_per_K2_per_mol_of_atoms": 0.78, "density_g_per_cm3": 12.5, "volume_Å3_per_atom": 16.28, "magnetic_order": "antiferromagnetic", "kind_of_order_is_decided_in_this_method": true, "net_moment_μB_per_formula_unit": 0.0, "formation_energy_with_spin_orbit_eV_per_atom": -0.995, "band_gap_with_spin_orbit_eV": 0.0, "states_at_fermi_level_with_spin_orbit_per_eV_per_atom": 0.33, "dimensions_of_bonding": 3, "is_polar": false, "nearest_neighbours_Å": {"Mn–Pt": 2.75, "Sc–Pt": 2.81}, "neighbours": {"Sc": "8 Pt at 2.81 Å, 2 Mn at 2.94 Å and 4 Sc (2 at 3.21 and 2 at 3.45 Å)", "Mn": "8 Pt at 2.75 Å, 2 Sc at 2.94 Å and 2 Mn at 3.21 Å", "Pt": "4 Mn at 2.75 Å, 4 Sc at 2.81 Å and 4 Pt (1 at 2.83, 1 at 3.05 and 2 at 3.21 Å)"}, "lowest_mixture_of_other_formulas": [{"formula": "MnPt", "space_group": "P4/mmm", "share_of_atoms": 0.5, "formation_energy_eV_per_atom": -0.76, "structure_is_from": "the Materials Project"}, {"formula": "ScPt", "space_group": "Cmcm", "share_of_atoms": 0.5, "formation_energy_eV_per_atom": -1.32, "structure_is_from": "OQMD"}], "energy_above_that_mixture_meV_per_atom": 18}, "notes_on_the_results": {"notes": ["The crystal's relaxation began in space group P4/mmm with 4 atoms in the primitive cell, and didn't keep that symmetry.", "The crystal lies 26 meV per atom above another structure of this formula, one from OQMD in space group P4/mmm. That structure has a formation energy of −1.048 eV per atom and 15.9 Å³ per atom, and is listed with 4 atoms in its primitive cell. On its own mesh of k-points, that structure's gap is zero in r²SCAN.", "The ScPt in the mixture lies 15 meV per atom below a measured form, which is in space group Pm-3m (COD 1523662).", "Against the structure on which the magnetic orders were first compared, the lowest one's relaxation strains the crystal by up to 3.8%."]}, "run_times": {"relaxation_and_ground_state": ["The learned potential PET-OMat, first guess at the structure, which DFT may not use (4 atoms): 8 s on 4 vCPUs (AMD EPYC).", "Our DFT code, r²SCAN single point, 13 runs (spin-polarised): from 5 s (4 atoms, 128 k-points) to 42 s (16 atoms, 162 k-points, light settings) on 4 vCPUs (Intel Xeon), summing to 3.3 min.", "Our DFT code, r²SCAN single point, 6 runs (spin-polarised): from 10 s (8 atoms, 660 k-points) to 33 s (16 atoms, 784 k-points) on 16 vCPUs (Intel Xeon), summing to 2.0 min.", "Our DFT code, r²SCAN relaxation (4 atoms, 576 k-points, spin-polarised, 5 steps): 19 s on 4 vCPUs (Intel Xeon).", "Our DFT code, r²SCAN relaxation, 6 runs (spin-polarised): from 16 s (4 atoms, 3,136 k-points, 4 steps) to 62 s (16 atoms, 784 k-points, 4 steps) on 16 vCPUs (Intel Xeon), summing to 3.3 min.", "Our DFT code, r²SCAN single point with band energies (8 atoms, 1,568 k-points, bands at 292 k-points, spin-polarised): 31 s on 16 vCPUs (Intel Xeon).", "Our DFT code, r²SCAN single point with density of states (8 atoms, 180 k-points, 1,440-point k-mesh for the density of states, spin-polarised): 9 s on 16 vCPUs (Intel Xeon).", "Our DFT code, r²SCAN+SOC single point with density of states (8 atoms, 180 k-points, 1,440-point k-mesh for the density of states): 41 s on 16 vCPUs (Intel Xeon).", "Together these used 2.0 vCPU-hours."]}}